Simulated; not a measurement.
{"formula": "LaAu6", "space_group": "C2/c", "property": "Mössbauer parameters", "of": {"nucleus": "197Au"}, "method": {"name": "r²SCAN", "program": "dft", "known_error": "Those of linear gold(I) were 11 to 38% too small, and those of square-planar gold(III) up to 1.9 mm/s off, most of all where the measured one is near zero."}, "notes": ["Spin–orbit coupling is left out, which can move the gradients at and beside Au. In our tests it moved some heavy elements' by next to nothing, and Bi's in Bi₂Se₃ by over half.", "Where the asymmetry is near 1, the signs and Vzz's axis say little.", "The line was fitted to shifts from −1.47 to +2.45 mm/s, so one outside that range may be further off."], "caution": "The crystal's structure or ground state is in some doubt; see the notes after the results.", "values": {"sites": {"Au1": {"isomer_shift_mm_per_s": null, "quadrupole_splitting_mm_per_s": -1.72, "Vzz_1e21_V_per_m2": -14.4, "asymmetry": 0.87, "Vzz_axis": "at 38° to its shortest bond (to Au)"}, "Au2": {"isomer_shift_mm_per_s": null, "quadrupole_splitting_mm_per_s": 1.48, "Vzz_1e21_V_per_m2": 13.0, "asymmetry": 0.7, "Vzz_axis": "at 58° to its shortest bond (to Au)"}, "Au3": {"isomer_shift_mm_per_s": null, "quadrupole_splitting_mm_per_s": -2.43, "Vzz_1e21_V_per_m2": -21.6, "asymmetry": 0.62, "Vzz_axis": "at 27° to its shortest bond (to Au)"}}}, "structure": {"cell": {"a": 7.914, "b": 7.941, "c": 9.083, "beta": 99.6}, "sites": [["La", "4e", 0, 0.19, 0.25], ["Au", "8f", 0.1002, 0.4387, 0.6365], ["Au", "8f", 0.1451, 0.1844, 0.8747], ["Au", "8f", 0.1971, 0.0828, 0.582]], "relaxed_in": "r²SCAN", "starting_structure": "a calculated one from the Open Quantum Materials Database"}, "ground_state": {"method": "r²SCAN", "program": "dft", "energy_above_hull_meV_per_atom": 0, "magnetic_order": "none"}, "notes_on_the_results": {"notes": ["The parameters are for atoms at rest. Velocities are for the γ ray of 77.3 keV. The splitting has the sign of eQVzz, for the ground level's tabulated quadrupole moment Q of +547 mb (Stone, IAEA, INDC(NDS)-0833, 2021). A site's number counts its element's sites in the structure's order.", "At Au1 the isomer shift comes out as +1.54 mm/s.", "At Au2 the isomer shift comes out as +1.15 mm/s.", "At Au3 the isomer shift comes out as +2.52 mm/s.", "By Löwdin's projections in the DFT code, Au1's d orbitals hold 9.71 electrons, and dxy + dx²−y² − (dxz + dyz)/2 − dz² is +0.01, with z along the axis of Vzz; Au2's d orbitals hold 9.72 electrons, and dxy + dx²−y² − (dxz + dyz)/2 − dz² is 0.00, with z along the axis of Vzz; Au3's d orbitals hold 9.71 electrons, and dxy + dx²−y² − (dxz + dyz)/2 − dz² is 0.00, with z along the axis of Vzz. These counts move charge from anions to cations, so they compare only between sites with like neighbours, and to about 0.03 electron. A positive imbalance makes Vzz more positive, but uneven p orbitals, which aren't counted, often outweigh it.", "The isomer shift is against a source in Pt, from the density at the nucleus by a straight line that is fitted to the measured shifts of 12 sites. It misses those by nearly a fifth of their range, so the shift isn't given as a value.", "The remaining notes are on the crystal's structure and ground state.", "Learned potentials relaxed some other structures of this formula and put them higher, and DFT didn't calculate them, so one may still be lower."]}, "run_times": {"this_property": ["r²SCAN single point with electric field gradients (14 atoms, 640 k-points): 45 s on 16 vCPUs (Intel Xeon).", "r²SCAN single point with electric field gradients on a coarser k-mesh as a check (14 atoms, 324 k-points): 1.8 min on 4 vCPUs (Intel Xeon).", "r²SCAN single point (14 atoms, 324 k-points): 29 s on 16 vCPUs (AMD EPYC).", "Together these used 27 vCPU-minutes."]}}